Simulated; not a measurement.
{"material": "P4/nmm HfSiS(001) on P4/mmm MnPt(001)", "family": "joints between two conductors", "design": {"substrate": "MnPt", "film": "HfSiS", "fit": 1}, "method": "One abrupt interface between two stoichiometric slabs in vacuum, at 0 K, with the film strained to the substrate. Indices are on the axes of each space group's standard setting. Each crystal was relaxed beforehand in r²SCAN+rVV10 in VASP. The learned potential PET-MAD ranked its faces and endings, and with D3 chose the arrangement, and but for magnetic metals and some other magnets set the film's thinning and inner displacements and each slab's far face, which DFT holds as they are. r²SCAN+rVV10 in our DFT code (PAW, 480 eV, dipole correction) relaxed up to 6 Å on each side of the interface, and the same atoms of each slab alone, for up to three pairs of endings. The values are those of the pair with the highest work of separation less the cost of its two cuts, which is the potential's less what the bare slabs gain in DFT.", "check_against_measurements": {"summary": "The works were compared with published values for 30 pairs. The 6 pairs of solid elements, whose values rest on estimated surface energies, were 0.27 J/m² off (root mean square), but the 24 of a metal on a carbide, nitride or boride, mostly measured as liquid drops and then raised by 28% (the median by which the solid metals' calculated surface energies exceed their liquids' measured surface tensions), were 1.3 J/m² too high on average, and their differences hardly beat predicting none (1.15 against 1.26 J/m²). The work functions of 41 faces, nearly all of elements, were 0.31 eV off, and 0.11 eV too low on average. Works between other compounds, and the distance, are unchecked. About a fifth of the library was added after this comparison: most of its magnets, ordered alloys and semimetals, every crystal of over 24 atoms, and those with Pr, Nd or a noble gas.", "properties": {"work of separation": {"bar": "missed, with an error in a change of 1.18 J/m², against a bar of 0.45 and 1.44 for predicting no change", "least_change_taken_as_resolved": "1.45 J/m²"}, "contact potential": {"bar": "missed, with an error in a change of 0.41 eV, against a bar of 0.30 and 0.82 for predicting no change", "least_change_taken_as_resolved": "0.45 eV"}}}, "warnings": ["r²SCAN often makes a magnetic metal's moments too large, as it may MnPt's.", "Nothing tests how far the two crystals would react in time, or whether this interface could be grown. Other faces, endings or oxygen contents can give very different values."], "caution": "Some of these results are doubtful; see the notes after them.", "substrate": {"formula": "MnPt", "space_group": "P4/mmm", "lattice_lengths_A": [2.826, 2.826, 3.649], "face": "(001)", "cells_in_the_ending": 1, "outer_planes_before_relaxing": "Pt₂, Mn₂ at 1.8 Å", "on_the_relaxed_bare_face": "each element's outermost atom lies at a depth of 0.0 Å for Pt and 1.7 Å for Mn", "bare_work_function_eV": 5.15}, "film": {"formula": "HfSiS", "space_group": "P4/nmm", "lattice_lengths_A": [3.515, 3.515, 7.999], "face": "(001)", "cells_in_the_ending": 1, "outer_planes_before_relaxing": "S, Hf at 0.9 Å", "on_the_relaxed_bare_face": "each element's outermost atom lies at a depth of 0.0 Å for S, 1.0 Å for Hf and 3.1 Å for Si", "note": "The lattice lengths are the unstrained crystal's, and the bare levels the strained film's.", "bare_work_function_eV": 4.8}, "fit": "5 cells of HfSiS(001) on 4 of MnPt(001), with [2-10] along [110], in 63.9 Å² and 124 atoms; the film is strained by +1.7% and +1.7% in the plane and −0.9% along its normal", "values": {"work_of_separation_J_per_m2": 1.66, "shortest_distance_across_A": 2.3, "contact_potential_eV": -0.35}, "standard_errors": {}, "definitions": {"work_of_separation_J_per_m2": "The energy to part the interface into two relaxed slabs, with the film still strained.", "shortest_distance_across_A": "The shortest distance between an atom of the substrate and one of the film.", "contact_potential_eV": "The film's work function less the substrate's, on the bare faces that join."}, "search": ["the learned potential PET-MAD, with D3's dispersion, relaxed 32 placings of 2 pairs of endings, and has a work of separation of 1.70 J/m² for this one", "MnPt ends, before relaxing and in one cell of its face, in Pt₂, Mn₂ at 1.8 Å", "HfSiS ends, before relaxing and in one cell of its face, in S, Hf at 0.9 Å", "the potential has no spin, and was given V in place of Mn", "in the search, magnetic MnPt kept its bulk's structure throughout"], "other_endings": ["in the same DFT with MnPt ending in Mn₂, Pt₂ at 1.8 Å, which ranks 0.28 J/m² behind: contact potential +0.31 eV and work of separation 1.54 J/m², with a bare work function of 4.49 eV for MnPt and S–Mn nearest across (its joined cell's furthest atom, of S, moved 0.17 Å)"], "bonding": "shortest distance across 2.30 Å (S–Pt, the film's atom first); contacts within 1.17 times their covalent radii and 0.7 Å of both atoms' shortest: S–Pt 12.5 per nm² at 2.30–2.73 Å, Hf–Pt 6.3 per nm² at 3.00–3.33 Å", "magnetism": ["bulk MnPt is antiferromagnetic, with 4.0 µB on Mn, which came lowest from 6 collinear starts in VASP's r²SCAN before it was relaxed, by 72 meV for each magnetic atom; longer and non-collinear orders weren't tried, and the real crystal's may differ", "in our DFT code's spheres, which differ from VASP's, its magnetic atoms nearest the interface have 3.9 to 4.0 µB on Mn, against 3.9 µB on Mn at the bare face; inside the slab they have 4.0 µB on Mn", "MnPt's cells are counted as magnetic ones, and its slab's moments needn't cancel", "with spins started as in the bulk, the joined cell has 0.0 µB, and its parts 0.0"], "moments_of_the_structures_atoms_bohr_magnetons": [4.26, -4.26, 0.0, 0.0, 4.02, -4.02, 0.0, 0.0, 4.02, -4.02, 0.0, -0.0, 3.91, -3.9, -0.0, -0.05, 4.26, -4.26, -0.0, 0.0, 4.03, -4.02, 0.0, -0.0, 4.02, -4.02, 0.0, -0.0, 3.96, -3.92, -0.04, 0.05, 4.26, -4.26, 0.0, 0.0, 4.03, -4.03, -0.0, 0.0, 4.02, -4.02, -0.0, 0.0, 3.91, -3.95, 0.05, 0.04, 4.26, -4.26, 0.0, 0.0, 4.03, -4.02, 0.0, 0.0, 4.02, -4.02, 0.0, 0.0, 3.96, -3.96, 0.0, -0.04, -0.0, -0.0, 0.0, -0.0, -0.0, 0.0, 0.0, 0.0, 0.0, 0.0, -0.0, -0.01, -0.0, 0.0, 0.0, -0.0, -0.0, -0.0, -0.0, 0.0, 0.0, -0.0, 0.0, -0.0, 0.0, 0.0, 0.0, -0.0, 0.0, -0.0, 0.0, 0.0, -0.0, -0.0, 0.0, 0.01, -0.0, -0.0, 0.0, -0.0, -0.0, -0.0, -0.0, -0.0, 0.01, 0.0, -0.0, 0.02, 0.0, -0.0, 0.0, -0.0, 0.0, 0.0, 0.0, 0.0, 0.0, -0.01, -0.0, -0.02], "structure": {"cell_A": [[7.992, 0.0, 0.0], [0.0, 7.992, 0.0], [0.0, 0.0, 43.2]], "symbols": "Mn Mn Pt Pt Mn Mn Pt Pt Mn Mn Pt Pt Mn Mn Pt Pt Mn Mn Pt Pt Mn Mn Pt Pt Mn Mn Pt Pt Mn Mn Pt Pt Mn Mn Pt Pt Mn Mn Pt Pt Mn Mn Pt Pt Mn Mn Pt Pt Mn Mn Pt Pt Mn Mn Pt Pt Mn Mn Pt Pt Mn Mn Pt Pt S Hf Si Si Hf S S Hf Si Si Hf S S Hf Si Si Hf S S Hf Si Si Hf S S Hf Si Si Hf S S Hf Si Si Hf S S Hf Si Si Hf S S Hf Si Si Hf S S Hf Si Si Hf S S Hf Si Si Hf S", "substrate_atoms": 64, "positions_from_the_learned_potential_A": [[0.0, 0.0, 7.17], [2.0, 2.0, 7.17], [2.0, 0.0, 9.0], [0.0, 2.0, 9.0], [0.0, 0.0, 10.82], [2.0, 2.0, 10.82], [2.0, 0.0, 12.65], [0.0, 2.0, 12.65], [0.0, 0.0, 14.47], [2.0, 2.0, 14.47], [2.0, 0.0, 16.3], [0.0, 2.0, 16.3], [0.0, 0.0, 18.12], [2.0, 2.0, 18.12], [2.0, 0.0, 19.94], [0.0, 2.0, 19.94], [0.0, 4.0, 7.17], [2.0, 5.99, 7.17], [2.0, 4.0, 9.0], [0.0, 5.99, 9.0], [0.0, 4.0, 10.82], [2.0, 5.99, 10.82], [2.0, 4.0, 12.65], [0.0, 5.99, 12.65], [0.0, 4.0, 14.47], [2.0, 5.99, 14.47], [2.0, 4.0, 16.3], [0.0, 5.99, 16.3], [0.0, 4.0, 18.12], [2.0, 5.99, 18.12], [2.0, 4.0, 19.94], [0.0, 5.99, 19.94], [4.0, 0.0, 7.17], [5.99, 2.0, 7.17], [5.99, 0.0, 9.0], [4.0, 2.0, 9.0], [4.0, 0.0, 10.82], [5.99, 2.0, 10.82], [5.99, 0.0, 12.65], [4.0, 2.0, 12.65], [4.0, 0.0, 14.47], [5.99, 2.0, 14.47], [5.99, 0.0, 16.3], [4.0, 2.0, 16.3], [4.0, 0.0, 18.12], [5.99, 2.0, 18.12], [5.99, 0.0, 19.94], [4.0, 2.0, 19.94], [4.0, 4.0, 7.17], [5.99, 5.99, 7.17], [5.99, 4.0, 9.0], [4.0, 5.99, 9.0], [4.0, 4.0, 10.82], [5.99, 5.99, 10.82], [5.99, 4.0, 12.65], [4.0, 5.99, 12.65], [4.0, 4.0, 14.47], [5.99, 5.99, 14.47], [5.99, 4.0, 16.3], [4.0, 5.99, 16.3], [4.0, 4.0, 18.12], [5.99, 5.99, 18.12], [5.99, 4.0, 19.94], [4.0, 5.99, 19.94], [5.84, 3.92, 36.03], [0.24, 3.12, 35.07], [7.43, 4.72, 32.96], [6.63, 2.32, 32.96], [5.84, 3.92, 30.85], [0.24, 3.12, 29.98], [5.84, 3.92, 28.06], [0.24, 3.12, 27.2], [7.43, 4.72, 25.07], [6.63, 2.33, 25.08], [5.83, 3.93, 22.95], [0.22, 3.07, 22.12], [7.43, 0.73, 36.03], [1.84, 7.92, 35.07], [1.04, 1.52, 32.96], [0.24, 7.12, 32.96], [7.44, 0.72, 30.85], [1.84, 7.92, 29.98], [7.44, 0.72, 28.06], [1.84, 7.92, 27.2], [1.04, 1.53, 25.09], [0.24, 7.12, 25.09], [7.43, 0.73, 22.97], [1.85, 7.92, 22.24], [2.64, 2.32, 36.03], [5.04, 1.52, 35.07], [4.24, 3.12, 32.96], [3.44, 0.72, 32.96], [2.64, 2.32, 30.85], [5.04, 1.52, 29.98], [2.64, 2.32, 28.06], [5.04, 1.52, 27.2], [4.23, 3.13, 25.07], [3.44, 0.73, 25.09], [2.64, 2.33, 22.97], [4.99, 1.54, 22.11], [4.24, 7.12, 36.03], [6.64, 6.32, 35.07], [5.84, 7.92, 32.96], [5.04, 5.52, 32.96], [4.24, 7.12, 30.85], [6.64, 6.32, 29.98], [4.24, 7.12, 28.06], [6.64, 6.32, 27.2], [5.84, 7.92, 25.08], [5.04, 5.52, 25.07], [4.25, 7.13, 22.97], [6.71, 6.32, 22.09], [1.04, 5.52, 36.03], [3.44, 4.72, 35.07], [2.64, 6.32, 32.96], [1.84, 3.92, 32.96], [1.04, 5.52, 30.85], [3.44, 4.72, 29.98], [1.04, 5.52, 28.06], [3.44, 4.72, 27.2], [2.64, 6.32, 25.09], [1.84, 3.92, 25.08], [1.05, 5.52, 22.97], [3.43, 4.78, 22.07]], "relaxed_positions_A": [[0.0, 0.0, 7.17], [2.0, 2.0, 7.17], [2.0, 0.0, 9.0], [0.0, 2.0, 9.0], [0.0, 0.0, 10.82], [2.0, 2.0, 10.82], [2.0, 0.0, 12.65], [0.0, 2.0, 12.65], [0.0, 0.0, 14.47], [2.0, 2.0, 14.47], [2.0, -0.0, 16.29], [-0.0, 2.0, 16.29], [-0.02, 0.01, 18.14], [2.0, 2.01, 18.13], [1.99, 0.0, 19.8], [-0.02, 1.98, 19.91], [0.0, 4.0, 7.17], [2.0, 5.99, 7.17], [2.0, 4.0, 9.0], [0.0, 5.99, 9.0], [0.0, 4.0, 10.82], [2.0, 5.99, 10.82], [2.0, 4.0, 12.65], [0.0, 5.99, 12.65], [0.0, 4.0, 14.47], [2.0, 5.99, 14.47], [2.0, 4.0, 16.27], [-0.01, 5.99, 16.29], [0.03, 4.0, 18.16], [1.98, 5.98, 18.15], [2.0, 3.99, 19.96], [0.02, 5.97, 19.92], [4.0, 0.0, 7.17], [5.99, 2.0, 7.17], [5.99, 0.0, 9.0], [4.0, 2.0, 9.0], [4.0, 0.0, 10.82], [5.99, 2.0, 10.82], [5.99, 0.0, 12.65], [4.0, 2.0, 12.65], [4.0, 0.0, 14.47], [5.99, 2.0, 14.47], [5.99, -0.0, 16.27], [4.0, 2.0, 16.28], [4.01, -0.01, 18.13], [6.0, 1.96, 18.16], [5.99, -0.0, 19.96], [3.96, 2.01, 19.9], [4.0, 4.0, 7.17], [5.99, 5.99, 7.17], [5.99, 4.0, 9.0], [4.0, 5.99, 9.0], [4.0, 4.0, 10.82], [5.99, 5.99, 10.82], [5.99, 4.0, 12.65], [4.0, 5.99, 12.65], [4.0, 4.0, 14.47], [5.99, 5.99, 14.47], [5.99, 4.0, 16.31], [4.0, 5.99, 16.29], [3.96, 3.99, 18.16], [5.99, 6.02, 18.16], [5.98, 3.99, 19.83], [4.01, 6.03, 19.91], [5.85, 3.93, 35.96], [0.25, 3.13, 35.01], [7.45, 4.73, 32.9], [6.65, 2.33, 32.9], [5.85, 3.93, 30.78], [0.26, 3.13, 29.91], [5.85, 3.93, 28.0], [0.25, 3.13, 27.13], [7.45, 4.73, 24.98], [6.65, 2.33, 24.98], [5.85, 3.93, 22.83], [0.24, 3.09, 22.01], [7.45, 0.73, 35.96], [1.85, 7.93, 35.01], [1.05, 1.53, 32.9], [0.25, 7.13, 32.9], [7.45, 0.73, 30.78], [1.85, 7.93, 29.91], [7.45, 0.73, 28.0], [1.85, 7.93, 27.13], [1.06, 1.54, 25.0], [0.25, 7.13, 24.99], [7.44, 0.74, 22.86], [1.86, 7.93, 22.09], [2.65, 2.33, 35.96], [5.05, 1.53, 35.01], [4.25, 3.13, 32.9], [3.45, 0.73, 32.9], [2.65, 2.33, 30.78], [5.05, 1.53, 29.91], [2.65, 2.33, 28.0], [5.05, 1.53, 27.13], [4.25, 3.13, 24.98], [3.46, 0.73, 24.99], [2.66, 2.34, 22.86], [5.02, 1.53, 22.0], [4.25, 7.13, 35.96], [6.65, 6.33, 35.01], [5.85, 7.93, 32.9], [5.05, 5.53, 32.9], [4.25, 7.13, 30.78], [6.65, 6.33, 29.91], [4.25, 7.13, 28.0], [6.65, 6.33, 27.13], [5.85, 7.92, 24.99], [5.05, 5.53, 24.97], [4.26, 7.12, 22.85], [6.71, 6.33, 21.97], [1.05, 5.53, 35.96], [3.45, 4.73, 35.01], [2.65, 6.33, 32.9], [1.85, 3.93, 32.9], [1.05, 5.53, 30.78], [3.45, 4.73, 29.91], [1.05, 5.53, 28.0], [3.45, 4.73, 27.13], [2.65, 6.32, 24.99], [1.86, 3.93, 24.99], [1.05, 5.52, 22.85], [3.44, 4.77, 21.96]], "largest_force_eV_per_A": 0.024}, "notes_on_the_results": {"warnings": ["HfSiS has few states at its Fermi level, which its faces, strain or doping can therefore move, and it's calculated without spin–orbit coupling."]}, "run_times": ["structure search with the learned potential PET-MAD and D3 (124 atoms): 153 s on 16 vCPUs (AMD EPYC).", "r²SCAN+rVV10 relaxation of a slab in our DFT code, 5 runs (60 to 124 atoms): 49 to 1,332 s each on 16 vCPUs (AMD EPYC, Intel Xeon).", "r²SCAN+rVV10 single point of a slab in our DFT code, 2 runs (124 atoms): 346 to 356 s each on 60 vCPUs (Intel Xeon).", "r²SCAN+rVV10 single point of a slab in our DFT code, 3 runs (60 to 64 atoms): 54 to 166 s each on 16 vCPUs (AMD EPYC)."]}